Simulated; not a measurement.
{"formula": "MgCdBr4", "space_group": "R-3m", "property": "relaxed structure and formation energy", "method": {"name": "r²SCAN+rVV10", "program": "dft", "known_error": "On layered crystals in our tests, it missed measured formation enthalpies by 0.08 eV per atom and volumes by 1.9% on average. Its competing phases and elements may have used any of our builds. Put on one zero, their energies agreed within 0.13 meV per atom in nine of ten, but about one magnetic run in fifty ended in another state."}, "notes": ["A learned potential took the relaxation's first steps, and DFT finished it. No distortion of lower symmetry was looked for, except any that an order of spins or orbitals brings, so the crystal may be unstable against one.", "The hull is built from a list of measured and predicted phases of these elements, in the same method. Most of those were relaxed by a learned potential and then loosely by DFT, which in a few left the potential's cell as it was.", "A label such as Br1 counts that element's sites, in the structure's order.", "Through its 6 Br, Mg shares edges with 6 Mg. Through its 6 Br, Cd shares edges with 6 Cd.", "The formation energy is relative to hcp Mg, hcp Cd and solid Br₂.", "Our list of phases has no other structure of this formula, so none was compared.", "The gap of a halide in r²SCAN+rVV10 is typically 25 to 35% too narrow, by our tests."], "structure": {"cell": {"a": 3.902, "c": 37.805}, "sites": [["Mg", "3a", 0, 0, 0], ["Cd", "3b", 0, 0, 0.5], ["Br", "6c", 0, 0, 0.1242], ["Br", "6c", 0, 0, 0.2944]], "relaxed_in": "r²SCAN+rVV10", "before_relaxation": {"source": "a calculated one, made by putting other elements into a structure from the Materials Project or the Crystallography Open Database and relaxing it with the learned potential PET-OMat", "space_group": "R-3m", "cell": {"a": 3.98, "c": 42.326}, "sites": [["Mg", "3a", 0, 0, 0], ["Cd", "3b", 0, 0, 0.5], ["Br", "6c", 0, 0, 0.1285], ["Br", "6c", 0, 0, 0.2986]]}}, "values": {"formation_energy_eV_per_atom": -1.374, "energy_above_hull_meV_per_atom": 5, "cohesive_energy_eV_per_atom": 2.89, "band_gap_eV": 3.9, "gap_is_direct": true, "least_direct_gap_eV": 3.9, "density_g_per_cm3": 4.56, "volume_Å3_per_atom": 27.7, "magnetic_order": "none", "dimensions_of_bonding": 2, "is_polar": false, "nearest_neighbours_Å": {"Mg–Br": 2.69, "Cd–Br": 2.77}, "neighbours": {"Mg": "6 Br at 2.69 Å [MgBr₆ octahedron]", "Cd": "6 Br at 2.77 Å [CdBr₆ octahedron]", "Br1": "3 Cd at 2.77 Å", "Br2": "3 Mg at 2.69 Å"}, "shortest_distances_of_other_pairs_Å": {"Mg–Mg": 3.9, "Cd–Cd": 3.9}, "lowest_mixture_of_other_formulas": [{"formula": "CdBr2", "space_group": "P6_3mc", "share_of_atoms": 0.5, "formation_energy_eV_per_atom": -1.048, "structure_is_from": "the Materials Project"}, {"formula": "MgBr2", "space_group": "P-3m1", "share_of_atoms": 0.5, "formation_energy_eV_per_atom": -1.71, "structure_is_from": "the Materials Project"}], "energy_above_that_mixture_meV_per_atom": 5}, "notes_on_the_results": {"notes": ["The strongest bonds, judged by their lengths, form layers, and the shortest contact between those is Br–Br at 3.93 Å.", "No moments survive from a start with parallel spins.", "The band gap is direct, at Γ. The valence bands are as high at the zone-boundary point k = (0, 0, 1.5), to within 0.01 eV. Here k is in the reciprocal axes of the conventional cell."]}, "run_times": {"relaxation_and_ground_state": ["r²SCAN+rVV10 single point (6 atoms, 64 k-points, spin-polarised): 6 s on 4 vCPUs (AMD EPYC).", "r²SCAN+rVV10 relaxation (6 atoms, 64 k-points, 6 steps): 12 s on 4 vCPUs (AMD EPYC).", "r²SCAN+rVV10 relaxation (6 atoms, 256 k-points, 2 steps): 5 s on 16 vCPUs (AMD EPYC).", "r²SCAN+rVV10 single point with band energies, 2 runs (6 atoms, 100 k-points): 5 s (bands at 13 k-points) and 9 s (bands at 59 k-points) on 4 vCPUs (Intel Xeon).", "Together these used 3.5 vCPU-minutes."]}}